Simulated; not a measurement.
{"subject": "Diffusion of one H adatom on Ir(100)", "series": ["Adatoms on Ir(100), in which the adatom changes", "H adatoms on metals' fcc (100) faces, in which the substrate's metal changes"], "substrate": "The cell has Ir₈₀ and one adatom, in 10.84 × 10.84 Å at 90°, and is 23.2 Å high. It was cut from the fcc crystal (a = 3.834 Å in r²SCAN+rVV10), with close-packed rows along x, and its lowest 32 atoms are held. The clean slab was relaxed in each semilocal method, also from one random shake, which found nothing lower by over 0.02 eV. No other reconstruction was tried, whatever the real face does.", "method": {"r²SCAN+rVV10": "Plane-wave PAW in the DFT code, with a cutoff of 570 eV (the middle of a smooth one), 3 × 3 k-points centred on Γ, Gaussian smearing of 0.15 eV extrapolated to zero, and a dipole correction. Sites and saddles were run without spin, unless a test of each found a lower magnetic state. Each site and saddle is converged to 0.03 eV/Å on DFT's own forces, and each saddle's DFT curvature along its path is negative or nearly zero, unless a doubt says otherwise. Forces had an SCF tolerance of 1e-6 eV an atom, which is looser than the default. Each energy had the default, and the program's search for lower electronic states.", "PBEsol": "Converged in the same way at its own lattice constant (-0.1%), with a cutoff of 510 eV. Its points began at r²SCAN+rVV10's, and it had no search of its own for other sites or paths.", "RPBE": "Converged in the same way at its own lattice constant (+1.4%), with a cutoff of 510 eV. Its points began at r²SCAN+rVV10's, and it had no search of its own for other sites or paths.", "search": "The learned potential PET-MAD-S v1.6.0, corrected to this case's 12 r²SCAN+rVV10 points, proposed the structures. From 5 unlike places it found 2 sites and traced 2 paths between sites. Exchange with the surface's atoms isn't covered. Every energy here is DFT's, but which sites a saddle joins, and the stability of each point in other directions, rest on that corrected potential.", "left_out": "The energies have no zero-point or thermal part, and no spin–orbit coupling. The cell is neutral, and the surface has no defects but those named."}, "known_errors": ["Against 87 measured barriers on flat faces, mostly of metals, r²SCAN+rVV10's median error is 26% (0.08 eV), more often too high than too low, which misses our mark of 20%. Between cases that share an adatom or a substrate and differ by over 0.1 eV, it has the right order in 169 of 186 pairs, with a mean error of 47% of the mean difference. The measurements have errors too, and those of different laboratories sometimes differ severalfold. On the 67 that all three have, the median errors are 25% in r²SCAN+rVV10, 26% in PBEsol and 19% in RPBE.", "Against 26 measured adsorption energies of metal atoms, nearly all on metals, r²SCAN+rVV10's median error is 26% (0.53 eV; always guessing the measured median gives 15%), and it binds too strongly in 21. That misses our mark of 10%.", "A harder search from other starts, begun on another potential, was made for 24 random cases of this sort. It changed none of 31 barriers by over 0.03 eV, and 2 more had a value in only one of the searches. Rearranged structures are only met by chance, and it met one over 0.1 eV below the usual search's lowest in 1 of those cases. In one its lowest site was 1.6 eV (20%) higher.", "In 15 random cases on flat metals, two more layers with a finer k-mesh and more vacuum changed barriers by a mean of 0.01 eV (2% of their mean size) and at most 0.03 eV, and adsorption energies by a mean of 0.04 eV (1% or less of their mean size) and at most 0.14 eV. In 1 case the larger cell gave no barrier. In one more the two cells' lowest sites were unlike structures, 2.8 eV apart.", "In 11 random cases on flat metals, a wider cell changed barriers by a mean of 0.01 eV (3% of their mean size) and at most 0.07 eV, and adsorption energies by a mean of 0.04 eV (1% of their mean size) and at most 0.11 eV. In one more the two cells' lowest sites were unlike structures, 1.1 eV apart."], "meanings": "An adsorption energy is from the clean slab and the free atom, and is negative where the atom binds. A barrier for hopping is the highest saddle on the lowest route that was found from the adatom's lowest site to a copy of it, less that site's energy. A structure counts as rearranged, and not as a site, if an atom of the slab has left its place, or if the adatom lies over 2 Å below where it would touch the slab from above (by covalent radii).", "energies_eV": {"barrier for hopping, in the easiest direction": {"r²SCAN+rVV10": 0.123, "PBEsol": 0.137, "RPBE": 0.1}, "adsorption energy": {"r²SCAN+rVV10": -3.122, "PBEsol": -3.148, "RPBE": -2.803}}, "agreement_between_methods": ["The barrier for hopping spans 0.037 eV among these 3 methods, or 31% of their mean size.", "The adsorption energy spans 0.345 eV among these 3 methods, or 11% of their mean size.", "They agree on the sign of each energy that more than one of them gives."], "rates_per_second": {"about": "At 25, 100, 250 and 400 °C, for crossing one copy of that saddle from the site that its barrier counts from, by transition-state theory with no tunnelling or recrossing. Every method takes r²SCAN+rVV10's prefactors, which treat the adatom alone, on a held slab, as a quantum harmonic oscillator. The prefactors haven't been checked against measurements, and an error of 0.1 eV in a barrier changes a rate 49-fold at 25 °C and 5.6-fold at 400 °C.", "hopping, in the easiest direction": {"prefactor": "1.5e13, 1.6e13, 1.8e13, 1.9e13 (from vibrations of 13.8, 26.2 and 42.3 THz at the site, and 10.7 and 61.3 THz across the saddle)", "note": "The barrier is under 3 kT from 250 °C in r²SCAN+rVV10 and RPBE, and from 400 °C in PBEsol. The motion is then no longer by separate hops, and the rate is only a scale.", "r²SCAN+rVV10": "1.3e11, 3.5e11, 1.2e12, 2.3e12", "PBEsol": "7.3e10, 2.3e11, 8.6e11, 1.8e12", "RPBE": "3.1e11, 7.2e11, 2.0e12, 3.4e12", "fastest_over_slowest": "4.2, 3.2, 2.3, 1.9"}}, "routes_in_r²SCAN+rVV10": {"barrier for hopping, in the easiest direction": "Routes of this height span the whole plane. On the corrected potential one of them has 2 moves, of 1.4 and 1.4 Å, and advances by (0.0, 2.7) Å."}, "sites_and_saddles_in_r²SCAN+rVV10": {"lowest site": {"place": "a bridge", "nearest_neighbours_A": "2 Ir at 1.79", "height_over_the_clean_slab's_outermost_atom_A": 1.19, "most_displaced_atom_of_the_slab": "Ir, by 0.02 Å", "adatom's_Bader_charge_e": -0.15, "adatom's_Hirshfeld_moment_muB": 0.0, "change_in_the_work_function_eV": 0.0, "atoms_around_the_adatom_A": "H 0.00 0.00 0.00; Ir 1.36 0.00 -1.17; Ir -1.36 0.00 -1.17; Ir -1.36 2.73 -1.19; Ir 1.36 2.73 -1.19; Ir 1.36 -2.73 -1.19; Ir -1.36 -2.73 -1.19; Ir 0.00 1.36 -2.99; Ir 0.00 -1.36 -2.99"}, "saddle of the hop": {"energy_over_the_lowest_site_eV": 0.123, "place": "0.6 Å from a bridge", "nearest_neighbours_A": "1 Ir at 1.62", "height_over_the_clean_slab's_outermost_atom_A": 1.47, "most_displaced_atom_of_the_slab": "Ir, by 0.04 Å", "adatom's_Bader_charge_e": -0.08, "adatom's_Hirshfeld_moment_muB": 0.0, "change_in_the_work_function_eV": -0.01, "adatom's_rough_share_of_the_motion_along_the_path": 0.99, "atoms_around_the_adatom_A": "H 0.00 0.00 0.00; Ir 0.75 0.00 -1.43; Ir -1.96 0.00 -1.46; Ir 0.77 -2.72 -1.47; Ir 0.77 2.72 -1.47; Ir -0.59 -1.36 -3.27; Ir -0.59 1.36 -3.27; Ir -1.95 -2.72 -1.47; Ir -1.95 2.72 -1.47; Ir 3.48 0.00 -1.46; Ir 2.12 -1.35 -3.26; Ir 2.12 1.36 -3.26"}, "other site 1": {"energy_over_the_lowest_site_eV": 0.075, "place": "the site atop an atom", "nearest_neighbours_A": "1 Ir at 1.59", "height_over_the_clean_slab's_outermost_atom_A": 1.63, "most_displaced_atom_of_the_slab": "Ir, by 0.04 Å", "adatom's_Bader_charge_e": -0.06, "adatom's_Hirshfeld_moment_muB": 0.0, "change_in_the_work_function_eV": -0.02, "atoms_around_the_adatom_A": "H 0.00 0.00 0.00; Ir 0.00 0.00 -1.59; Ir 0.00 2.72 -1.63; Ir -2.72 0.00 -1.63; Ir 2.72 0.00 -1.63; Ir 0.00 -2.72 -1.63; Ir -1.35 1.35 -3.43; Ir 1.36 1.35 -3.43; Ir -1.35 -1.36 -3.43; Ir 1.36 -1.36 -3.43; Ir -2.71 2.71 -1.63; Ir 2.72 2.71 -1.63; Ir -2.71 -2.72 -1.63; Ir 2.72 -2.72 -1.63"}}, "clean_surface": {"work_function_eV": {"r²SCAN+rVV10": 5.73, "PBEsol": 5.68, "RPBE": 5.4}, "top_layer's_d_band_centre_from_the_Fermi_level_eV": {"r²SCAN+rVV10": {"Ir": -2.19}}}, "free_atom": {"moment_muB": {"r²SCAN+rVV10": 1.0, "PBEsol": 1.0, "RPBE": 1.0}}, "run_times": ["r²SCAN+rVV10 relaxation of a bulk metal in the DFT code (1 atoms): 12 s on 8 vCPUs (AMD EPYC).", "r²SCAN+rVV10 relaxation of a clean slab (80 atoms): 676 s on 16 vCPUs (AMD EPYC).", "search for sites and paths on the learned potential PET-MAD-S v1.6.0 (81 atoms): 122 s on 8 vCPUs (AMD EPYC).", "r²SCAN+rVV10 single points that steer the search in the DFT code, 2 runs (81 atoms): 10 to 18 s each on one H100.", "search for sites and paths on the learned potential PET-MAD-S v1.6.0, corrected to the DFT points so far, 2 runs (81 atoms): 148 to 205 s each on 8 vCPUs (Intel Xeon).", "r²SCAN+rVV10 points that settle a minimum, and its search for lower states, in the DFT code, 2 runs (81 atoms): 55 to 62 s each on one H100.", "r²SCAN+rVV10 points that settle a saddle, and its search for lower states, in the DFT code (81 atoms): 57 s on one H100.", "r²SCAN+rVV10 single point of a clean slab, with the search for lower states, in the DFT code (80 atoms): 773 s on 16 vCPUs (AMD EPYC).", "r²SCAN+rVV10 states of a free atom in the DFT code (1 atoms): 39 s on 8 vCPUs (AMD EPYC).", "r²SCAN+rVV10 single points for the adatom's vibrations in the DFT code, 2 runs (81 atoms): 26 s each on one H100.", "PBEsol relaxation of a bulk metal in the DFT code (1 atoms): 8 s on 8 vCPUs (AMD EPYC).", "PBEsol relaxation of a clean slab, 2 runs (80 atoms): 42 to 250 s each on 16 vCPUs (AMD EPYC).", "PBEsol single point of a clean slab, with the search for lower states, in the DFT code (80 atoms): 619 s on 16 vCPUs (Intel Xeon 6975P-C).", "PBEsol states of a free atom in the DFT code (1 atoms): 8 s on 8 vCPUs (AMD EPYC).", "PBEsol points that settle a minimum, and its search for lower states, in the DFT code, 2 runs (81 atoms): 32 to 33 s each on one H100.", "PBEsol points that settle a saddle, and its search for lower states, in the DFT code (81 atoms): 42 s on one H100.", "RPBE relaxation of a bulk metal in the DFT code (1 atoms): 9 s on 8 vCPUs (AMD EPYC).", "RPBE relaxation of a clean slab, 2 runs (80 atoms): 30 to 284 s each on 16 vCPUs (AMD EPYC).", "RPBE single point of a clean slab, with the search for lower states, in the DFT code (80 atoms): 681 s on 16 vCPUs (Intel Xeon 6975P-C).", "RPBE states of a free atom in the DFT code (1 atoms): 10 s on 8 vCPUs (AMD EPYC).", "RPBE points that settle a minimum, and its search for lower states, in the DFT code, 2 runs (81 atoms): 33 s each on one H100.", "RPBE points that settle a saddle, and its search for lower states, in the DFT code (81 atoms): 38 s on one H100."]}